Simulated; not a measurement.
{"defect": "interstitial H", "place": "4.1 Å into the amorphous HfSiO₄ from interface 2, the lower (001) face of Si under HfSiO₄", "stack": "HfSiO₄ on Si(001)", "series": ["interstitial H in a stack of HfSiO₄ on Si(001), by its depth at interface 2, the lower (001) face of Si under HfSiO₄"], "model": "The clean cell has 234 atoms and is 10.9 × 10.9 Å in the plane. It repeats 17 Å of Si and 16 Å of amorphous HfSiO₄, with no vacuum. The cell is a periodic stack of 17 Å of Si(001), at its own r²SCAN lattice in the plane, and 16 Å of amorphous HfSiO₄, of about 5.5 g/cm³. The channel's two faces have 24 Si–O and 4 Si–H bonds, and 2 Si–Si between their own atoms. The film has just enough oxygen to close every shell. The learned potentials NEP89 and PET-MAD melted the film and cooled it over about 160 ps, with restraints that kept the faces' chosen bonds, the layers and a small dipole, and kept it from crystallising. It was chosen from several such quenches for a clean gap and a weak field in the channel, in r²SCAN. r²SCAN made and undid 24 defects in it, to let it settle, and relaxed its atoms and its period. A real interface has many local structures, and this is only one model.", "method": "Plane-wave PAW DFT in our DFT code, with waves that fade out about a cutoff of 510 eV and end at 561, the one k-point (¼, ¼, ¼) and 0.01 eV of Gaussian smearing. The meta-GGA r²SCAN and the screened hybrid HSE06 each relaxed all the atoms, at a fixed lattice. The learned potential PET-MAD, which knows no charge, relaxed 74 starts near this site and proposed 32 forms. Rough neutral single points, and then the relaxed states' orbitals, suggested which charges could be stable with the Fermi level between about -1.6 and 2.7 eV on HSE06's scale below. No charge past ±4 was tried, nor past ±2 in a cell that differs from the clean one only by an O atom or an added H. r²SCAN relaxed the likeliest forms, and some that were built by rule, with the charge +1, 0 or −1. In each charge that it held, it also relaxed any new form among the lowest two that another learned potential found from those forms and 32 or more distortions. That search had two rounds, whose starts and forms are counted together, repeats included. The second had more and other distortions, and handed up to twice as many forms to r²SCAN. HSE06 relaxed the lowest of them and further starts, with the charge +1 or −1. Each charge's lowest state was then solved again, in every functional, with a free spin and a search for lower electronic states. A charge counts only if it stays at the defect. Its periodic images are removed by this study's own solution of Komsa and Pasquarello's model, with a Gaussian charge and a fitted dipole between layers of calculated permittivity, lined up at the far atoms. As a check, HSE06 relaxed each state again in a cell of twice the area, without that search. A layer's band edges are calculated apart, in the same functional on a k-mesh, and lined up by the potential at its inner atoms. They are the bulk material's, and lack a thin layer's confinement, though a monolayer's are those of the lone sheet. A crystal's have r²SCAN's shift from spin–orbit coupling, which nothing else has, and a glass's lie in the tails of its bands. No energy has vibrations or temperature.", "known_errors": "Against 10 measured levels of dangling bonds at Si and SiC under SiO₂, HSE06 was 0.58 eV off on average (28% of the gap). That failed our check, as it did no better between like cases than predicting no change. On Si its +1/0 levels were on average 0.31 eV too low (28%), and its 0/−1 levels 0.13 eV too high (12%). On SiC those of a C adatom over a second-layer C, which may not be the measured centre, were 2.01 eV too high (62%). Against 46 measured levels of main-group defects in bulk crystals, placed in the middle of such stacks' channels, HSE06 gave a value for 43, and was 0.13 eV off on average (7% of the gap). That missed our marks, but beat predicting no change between like cases. Against 24 measured levels of transition metals placed likewise, HSE06 was 0.18 eV off on average (13% of the gap). That passed our check. Against 9 measured levels in insulators, which are less surely assigned, HSE06 gave a value for 7, and was 0.54 eV off on average (8% of the insulator's calculated gap), mostly too low. That missed our marks, but beat predicting no change between like cases. Against 36 measured valence offsets at insulators, HSE06 was 0.73 eV off on average (36% of their size), mostly too low. That missed our marks, but beat predicting no change between like cases. HSE06's isotropic hyperfine couplings were a median of 22% from 9 measured ones. That missed our marks, but beat predicting no change between like cases. A 4×4 k-mesh moved r²SCAN's formation energies of seven defects by up to 0.03 eV (about 1%) in a stack on Si that is 12 Å wide, and a Si vacancy's by 0.18 eV (about 5%) in one of 11 Å. The search for forms had one round unless the method says two, and it can miss a lower one, above all in a glass. After one round, a harder search put some charge over 0.1 eV lower in r²SCAN in 18 of 70 random defects, by 0.55 eV on average (19% of those formation energies) and up to 1.3. After two, a third round did so in 8 of 50 others, by 0.47 eV on average (23% of those formation energies) and up to 1.0. A state with fewer than two unpaired electrons had our DFT code's light search for lower electronic states, and its standard one lowered none of 180 such states. In 139 defects, VASP's r²SCAN levels on the same structures differed by 0.02 eV on average (0.8% of the first layer's HSE06 gap).", "notes": ["In HSE06 these atoms have left their sites in the clean stack, by up to 2.3 Å: in charge +1, Hf145. The energies and levels of such a charge include that rearrangement.", "In HSE06's charge +1 the stack has rebonded well beyond the defect, and an atom over 5 Å away has moved by over 1 Å. Its energy and levels include that rearrangement.", "The defect may have further levels in its own layer's wider gap, since a charge whose orbital lies in the bands of Si can't be kept on it here.", "At a level outside the gap of Si, one of the two charges would in time give its carrier to those bands. It stays at the defect here, since this thin cell's gap is wider or its own atoms hold it."], "conventions": "Edges, levels and orbitals count from each functional's own valence edge of Si, where that layer comes nearest to the defect. A formation energy has the Fermi level there, and exchanges atoms with H₂ molecules. Atoms keep their numbers in the clean stack. The near atoms' places count from the defect's centre, with z across the layers. Each is at its periodic image nearest that, so a bond may cross the cell's edge. An IAO charge is an atom's charge in our DFT code's intrinsic atomic orbitals. A distortion includes any shift of whole layers against each other, which so small a cell can exaggerate.", "band_edges_eV": {"HSE06": {"Si": {"valence": 0.0, "conduction": 1.13}, "amorphous HfSiO₄": {"valence": -3.23, "conduction": 2.67}}, "HISS": {"Si": {"valence": 0.0, "conduction": 1.41}, "amorphous HfSiO₄": {"valence": -3.67, "conduction": 3.07}}, "TASK": {"Si": {"valence": 0.0, "conduction": 1.0}, "amorphous HfSiO₄": {"valence": -2.99, "conduction": 2.73}}, "r²SCAN": {"Si": {"valence": 0.0, "conduction": 0.76}, "amorphous HfSiO₄": {"valence": -2.69, "conduction": 2.06}}, "G₀W₀ from HSE06, in the bulk crystal, on HSE06's scale, with no like correction to the defect's levels": {"known_error": "G₀W₀'s edges aren't shown to be better than the hybrids'. It has no vertex terms or vibrations, its gap of Si is 1.41 eV, or 26% over the 1.12 measured at room temperature, and a start from r²SCAN made seven crystals' gaps 6 to 15% narrower.", "Si": {"valence": -0.55, "conduction": 0.86}}}, "lowest held charges as the Fermi level rises through the gap of Si": {"HSE06": ["+1"], "HISS": ["+1", "−1"], "TASK": ["+1", "−1"], "r²SCAN": ["+1"]}, "charge_transition_levels": [{"charges": "+1/−1", "eV": {"HSE06": 1.17, "HISS": 1.4, "TASK": 0.69, "r²SCAN": 0.81}, "against Si": {"over the conduction edge": ["HSE06", "r²SCAN"], "in the gap": ["HISS", "TASK"]}, "in_HSE06": {"both_charges_can_be_the_lowest": true, "mass_weighted_distortion_angstrom_root_u": 36.4, "note": "The two charges differ in their bonds, so the distortion and any relaxation energy include that rebonding, which may have a barrier.", "from the edges of Si, eV": {"over_valence": 1.17, "under_conduction": -0.04}, "from the edges of amorphous HfSiO₄, eV": {"over_valence": 4.4, "under_conduction": 1.5}, "eV in a cell of twice the area": 1.14}}], "charge_states": [{"charge": "+1", "formation_energy_eV": {"HSE06": -0.7, "HISS": -0.97, "r²SCAN": -0.32}, "in_HSE06": {"net_spin_moment_mu_B": 0, "atoms": [{"atom": "H235", "bonds_angstrom": {"O160": 0.967}, "iao_charge": 0.41}, {"atom": "O128", "bonds_angstrom": {"Si141": 1.592, "Hf193": 2.002}, "bond_angles_degrees": [147.4], "iao_charge": -0.86, "iao_charge_in_the_clean_stack": -0.87}, {"atom": "Hf222", "bonds_angstrom": {"O187": 1.99, "O167": 2.016, "O151": 2.027, "O158": 2.124, "O186": 2.158, "O136": 2.161}, "iao_charge": 1.63, "iao_charge_in_the_clean_stack": 1.66}, {"atom": "Hf145", "bonds_angstrom": {"O123": 1.908, "O188": 1.928, "O180": 1.984, "O234": 2.26, "O213": 2.3, "O233": 2.796}, "iao_charge": 1.65, "iao_charge_in_the_clean_stack": 1.64}, {"atom": "O151", "bonds_angstrom": {"Si141": 1.584, "Hf222": 2.027}, "bond_angles_degrees": [120.4], "iao_charge": -0.89, "iao_charge_in_the_clean_stack": -0.91}, {"atom": "O160", "bonds_angstrom": {"H235": 0.967, "Hf179": 2.145, "Hf230": 2.154}, "bond_angles_degrees": [93.6, 127.3, 132.8], "iao_charge": -0.81, "iao_charge_in_the_clean_stack": -0.82}, {"atom": "O210", "bonds_angstrom": {"Si228": 1.607, "Hf230": 1.986}, "bond_angles_degrees": [144.2], "iao_charge": -0.85, "iao_charge_in_the_clean_stack": -0.85}, {"atom": "O200", "bonds_angstrom": {"Si140": 1.595, "Hf225": 1.963}, "bond_angles_degrees": [174.8], "iao_charge": -0.84, "iao_charge_in_the_clean_stack": -0.88}], "new_bonds_angstrom": {"Hf145–O213": 2.3, "Hf145–O233": 2.8, "Hf145–O234": 2.26, "O160–H235": 0.97, "O184–Hf224": 2.81}, "broken_bonds_angstrom": {"O128–Hf222": 3.15, "Hf145–O151": 4.32, "Hf145–O160": 4.89, "Hf145–O210": 3.8, "O200–Hf208": 3.3}, "largest_move_of_a_host_atom_angstrom": {"within 5 Å": 2.31, "beyond": 1.18}, "included_correction_for_periodic_images_eV": 0.07, "near_atoms_angstrom": {"H235": [0.0, 0.0, 0.0], "O160": [-0.45, -0.12, 0.85], "O151": [1.34, 0.35, -1.69], "O167": [-0.64, 1.77, -1.35], "Hf230": [-1.38, 1.41, 2.05], "Hf179": [-1.69, -1.68, 1.64], "O187": [-0.99, -0.98, -2.65], "Hf222": [-0.13, 0.77, -3.02], "O176": [-0.18, -3.0, 1.05], "O137": [-3.01, -0.07, 1.31], "Si129": [-1.47, 2.94, -0.78], "O122": [-1.01, -0.29, 3.22], "O210": [0.01, 2.83, 1.95], "O188": [3.32, 0.54, 0.95], "O229": [-2.34, 2.58, 0.6], "Si141": [2.86, 0.55, -2.1], "O200": [3.09, -2.05, 0.65], "Si140": [3.91, -0.76, 0.21], "Si228": [0.7, 3.91, 0.99], "O180": [2.17, 3.44, 0.61], "Hf225": [1.93, -3.54, 1.21], "O233": [3.42, 2.01, -1.48], "O158": [-2.01, 1.46, -3.74], "O136": [0.58, -0.62, -4.51], "Hf145": [3.72, 2.4, 1.27], "O128": [2.93, 0.55, -3.69], "O123": [3.17, 2.42, 3.1], "O186": [0.15, 2.23, -4.59], "O234": [-5.03, 1.76, 0.91], "Hf193": [2.58, -0.43, -5.4], "O213": [5.18, 4.17, 1.06]}}, "change of HSE06's formation energy in a cell of twice the area, eV": 0.05, "higher_forms_without_the_electronic_search": {"r²SCAN": [{"eV_higher": 0.35, "net_spin_moment_mu_B": 0, "new_bonds_angstrom": {"Hf145–O213": 2.28, "Hf145–O233": 2.78, "Hf145–O234": 2.26, "O151–H235": 1.0, "O184–Hf224": 2.79}, "broken_bonds_angstrom": {"Hf145–O151": 4.24, "Hf145–O160": 4.95, "Hf145–O210": 3.77, "O200–Hf208": 3.19}}, {"eV_higher": 0.42, "net_spin_moment_mu_B": 0, "new_bonds_angstrom": {"O151–H235": 0.99, "Hf152–O212": 2.61}, "broken_bonds_angstrom": {"Hf145–O151": 3.2, "O160–Hf179": 3.44}}, {"eV_higher": 0.45, "net_spin_moment_mu_B": 0, "new_bonds_angstrom": {"O151–H235": 0.97, "Hf152–O212": 2.57}, "broken_bonds_angstrom": {"O151–Hf222": 2.95}}, {"eV_higher": 0.57, "net_spin_moment_mu_B": 0, "new_bonds_angstrom": {"O184–H235": 0.99}}]}}, {"charge": "−1", "formation_energy_eV": {"HSE06": 1.64, "HISS": 1.83, "r²SCAN": 1.29}, "in_HSE06": {"net_spin_moment_mu_B": 0, "atoms": [{"atom": "H235", "bonds_angstrom": {"Si129": 1.482, "Hf230": 2.42}, "bond_angles_degrees": [123.0], "iao_charge": -0.22}, {"atom": "Si129", "bonds_angstrom": {"H235": 1.482, "O167": 1.577, "O163": 1.594, "O161": 1.653}, "bond_angles_degrees": [105.0, 107.9, 108.3, 110.7, 110.7, 113.9], "iao_charge": 1.52, "iao_charge_in_the_clean_stack": 1.73}, {"atom": "O229", "bonds_angstrom": {"Hf224": 1.92, "Hf230": 1.924}, "bond_angles_degrees": [148.3], "iao_charge": -0.72, "iao_charge_in_the_clean_stack": -0.83}], "new_bonds_angstrom": {"Si129–H235": 1.48, "Hf230–H235": 2.42}, "broken_bonds_angstrom": {"Si129–O229": 2.68}, "largest_move_of_a_host_atom_angstrom": {"within 5 Å": 1.13, "beyond": 0.16}, "included_correction_for_periodic_images_eV": 0.06, "near_atoms_angstrom": {"O160": [-0.04, 0.12, 1.28], "H235": [-0.84, 1.69, -0.23], "O151": [1.48, 0.7, -1.16], "O187": [-0.61, -0.8, -2.46], "Hf179": [-1.45, -1.58, 1.69], "O137": [-2.76, -0.1, 1.13], "Hf230": [-1.52, 1.53, 2.09], "O176": [-0.02, -2.94, 0.97], "Hf222": [0.22, 0.94, -3.04], "Si129": [-1.02, 2.92, -1.04], "O188": [3.18, -0.09, 0.94], "O210": [0.04, 2.84, 2.05], "O167": [-0.01, 2.77, -2.24], "Si141": [2.9, 0.75, -1.94], "O122": [-1.18, -0.3, 3.37], "O229": [-2.52, 2.9, 1.19], "O161": [-0.54, 4.21, -0.12], "O163": [-2.54, 3.08, -1.49], "O200": [3.5, -2.5, -0.02], "Hf224": [-4.02, 3.38, 0.09]}}, "change of HSE06's formation energy in a cell of twice the area, eV": 0.0, "higher_forms_without_the_electronic_search": {"HSE06": [{"eV_higher": 0.1, "net_spin_moment_mu_B": 0, "new_bonds_angstrom": {"Si129–H235": 1.52, "Hf230–H235": 2.21}}], "r²SCAN": [{"eV_higher": 0.13, "net_spin_moment_mu_B": 0, "new_bonds_angstrom": {"Si129–H235": 1.52, "Hf230–H235": 2.21}}, {"eV_higher": 0.27, "net_spin_moment_mu_B": 0, "new_bonds_angstrom": {"Si129–H235": 1.55, "Hf222–H235": 2.23}}, {"eV_higher": 0.53, "net_spin_moment_mu_B": 0, "new_bonds_angstrom": {"Hf179–H235": 1.79}}, {"eV_higher": 0.69, "net_spin_moment_mu_B": 0, "new_bonds_angstrom": {"Hf179–H235": 2.13, "Hf218–H235": 1.99}, "broken_bonds_angstrom": {"O148–Hf218": 3.42}}]}}], "charges_tried_and_not_held": {"r²SCAN": {"0": "an electron lay in the stack's own empty states, wholly or in part"}}, "agreement_of_the_functionals": {"formation_energies_of_one_sign": "2 of 2"}, "run_times": ["r²SCAN relaxation in our DFT code, 24 runs (234 to 235 atoms): 97 to 429 s each on 16 vCPUs (AMD EPYC, Intel Xeon).", "search of the defect's forms with the learned potential PET-MAD, 2 runs (235 atoms): 243 to 356 s each on 16 vCPUs (AMD EPYC, Intel Xeon).", "r²SCAN single point with a search for lower states in our DFT code, 3 runs (234 to 235 atoms): 191 to 370 s each on 16 vCPUs (AMD EPYC).", "r²SCAN rough single points on the proposed forms in our DFT code, 8 runs (235 atoms): 99 to 383 s each on 16 vCPUs (AMD EPYC, AMD EPYC 9755, Intel Xeon).", "relaxations with a learned potential, and not DFT, 4 runs (235 atoms): 9 to 16 s each on one shared H100.", "HSE06 relaxation in our DFT code (234 atoms): 419 s on 16 vCPUs (AMD EPYC).", "HSE06 single point with a search for lower states in our DFT code (234 atoms): 46 s on one H200.", "HSE06 relaxation in our DFT code, 5 runs (235 to 469 atoms): 18 to 63 s each on one H100.", "HSE06 single point with a search for lower states in our DFT code, 2 runs (235 atoms): 1,251 to 1,459 s each on 32 vCPUs (AMD EPYC).", "HISS single point with a search for lower states in our DFT code, 2 runs (235 atoms): 1,084 to 1,093 s each on 32 vCPUs (AMD EPYC).", "HISS single point with a search for lower states in our DFT code (234 atoms): 94 s on one H100.", "TASK single point with a search for lower states in our DFT code, 3 runs (234 to 235 atoms): 209 to 256 s each on 16 vCPUs (AMD EPYC).", "HSE06 relaxation in our DFT code (468 atoms): 43 s on one H200."]}